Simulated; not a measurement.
{"formula": "Ti3C2Sb", "space_group": "P6_3/mmc", "property": "Mössbauer parameters", "of": {"nucleus": "121Sb"}, "method": {"name": "r²SCAN", "program": "dft", "known_error": "In our tests its isomer shifts missed 16 measured ones by 0.5 mm/s on average, and its quadrupole couplings missed 83 measured ones of various elements, three of them Sb's, by 10% in the median."}, "notes": ["The parameters are for atoms at rest. Velocities are for the γ ray of 37.13 keV. The coupling is eQVzz, for the ground level's tabulated quadrupole moment Q of −543 mb (Stone, IAEA, INDC(NDS)-0833, 2021).", "The isomer shift is against InSb, from the density at the nucleus by a straight line that is fitted to the measured shifts of 16 sites. In our tests that line put InSb itself at +0.47 mm/s, and not at zero. How well it ranks similar crystals hasn't been tested.", "Spin–orbit coupling is left out, which can move the gradients at and beside Sb. In our tests it moved some heavy elements' by next to nothing, and Bi's in Bi₂Se₃ by over half."], "structure": {"cell": {"a": 3.175, "c": 18.221}, "sites": [["Ti", "2a", 0, 0, 0], ["Ti", "4f", "1/3", "2/3", 0.1267], ["C", "4f", "1/3", "2/3", 0.5698], ["Sb", "2b", 0, 0, 0.25]], "relaxed_in": "r²SCAN", "starting_structure": "a calculated one, made by putting other elements into a structure from the Materials Project or the Crystallography Open Database and relaxing it with the learned potential PET-OMat"}, "values": {"sites": {"Sb": {"isomer_shift_mm_per_s": -0.19, "quadrupole_coupling_mm_per_s": 11.67, "Vzz_1e21_V_per_m2": -26.6, "asymmetry": 0, "Vzz_axis": "along c"}}}, "ground_state": {"method": "r²SCAN", "program": "dft", "energy_above_hull_meV_per_atom": 0, "magnetic_order": "none"}, "notes_on_the_results": {"notes": ["By Löwdin's projections, Sb's valence shell holds 1.64 s and 3.59 p electrons, of which the p orbital along the axis of Vzz holds 1.39 electrons, and the two across it 1.10 each on average. These counts move charge from anions to cations, so they compare only between sites with like neighbours, and to about 0.03 electron. In our tests such counts followed large changes of a gradient, but not always those of about 10%. In a few test crystals an s electron was worth about −19 mm/s of shift, and a p electron +1."]}, "run_times": {"this_property": ["r²SCAN single point with electric field gradients (12 atoms, 1,600 k-points): 8 s on 16 vCPUs (AMD EPYC).", "r²SCAN single point with electric field gradients (12 atoms, 768 k-points): 15 s on 4 vCPUs (AMD EPYC).", "r²SCAN single point (12 atoms, 768 k-points): 22 s on 4 vCPUs (AMD EPYC).", "Together these used 4.6 vCPU-minutes."]}}